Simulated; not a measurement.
{"formula": "AgNb3VS8", "space_group": "R3m", "property": "magnetocrystalline anisotropy and orbital moments", "method": {"name": "r²SCAN with spin–orbit coupling, in the projected form, by second variation, summed by tetrahedra", "program": "dft", "known_error": "On 20 ferromagnetic metals in our tests, given their measured structures and orders, it had the measured easy direction for 16 and the anisotropy constant within a factor of two for 10, but another order can reverse its sign. r²SCAN has no unique form for spins that can tilt. On 60 random magnets with small cells, in the DFT code but with smearing, older PAW data and coarser k-meshes, the spin–orbit part in its multicollinear form, which we trust less, differed from the projected form's by a median of 21%, and had the other sign for 6. In the projected form, second variation came within 10% of self-consistent runs for 56 of the 58 of those that had both."}, "notes": ["The anisotropy is for 0 K, and includes the dipolar energy. We haven't tested the orbital moments against measurements.", "An element's sites are numbered as they come in the structure.", "The remaining notes are on the crystal's structure and ground state.", "Without a U, r²SCAN+rVV10 can turn an insulating sulfide or selenide with moments into a metal, as r²SCAN did GaV₄S₈ in our tests, though most such metals had no gap in HSE06 either.", "r²SCAN+rVV10 can give a metal moments that are too large, or that the real one lacks, and can choose the wrong order."], "caution": "The crystal's structure or ground state is in some doubt; see the notes after the results.", "values": {"anisotropy_constant_MJ_per_m3": -0.48, "anisotropy_energy_meV_per_magnetic_atom": -0.36, "easy_plane_at_right_angles_to": "c", "direction_is_clear_of_the_k_point_error": true, "spin_magnetisation_T": 0.09, "orbital_moments_μB": {"spins along c": {"Nb2": 0.013, "V": -0.012}, "spins along a": {"Nb2": -0.005, "V": -0.008}}}, "structure": {"cell": {"a": 3.32, "c": 75.868}, "sites": [["Ag", "3a", 0, 0, 0], ["Nb", "3a", 0, 0, 0.0457], ["Nb", "3a", 0, 0, 0.5357], ["Nb", "3a", 0, 0, 0.6143], ["V", "3a", 0, 0, 0.1227], ["S", "3a", 0, 0, 0.1817], ["S", "3a", 0, 0, 0.223], ["S", "3a", 0, 0, 0.4371], ["S", "3a", 0, 0, 0.4751], ["S", "3a", 0, 0, 0.6913], ["S", "3a", 0, 0, 0.7325], ["S", "3a", 0, 0, 0.9275], ["S", "3a", 0, 0, 0.9683]], "relaxed_in": "r²SCAN+rVV10", "starting_structure": "a calculated one, made by putting other elements into a structure from the Materials Project or the Crystallography Open Database and relaxing it with the learned potential PET-OMat"}, "ground_state": {"method": "r²SCAN+rVV10", "program": "dft", "energy_above_hull_meV_per_atom": 46, "magnetic_order": "ferromagnetic", "kind_of_order_is_decided_in_this_method": false}, "notes_on_the_results": {"notes": ["Spin–orbit coupling is added to the collinear state by second variation. In r²SCAN the spin moments within atomic spheres are Nb2 0.43, V 1.02, S3 −0.09, S4 −0.09 μB. The magnetic atoms are taken to be those of Nb2 and V.", "The spins lie in the plane at right angles to c. Along c they cost 0.363 meV per magnetic atom more, so K = −0.48 MJ/m³, to within about 0.06 from the k-points and how they are summed.", "In meV per magnetic atom, the energy along a less that along c is made of −0.269 from spin–orbit coupling in second variation with smearing, −0.085 from removing the smearing and −0.009 from the dipolar fields between the atoms (without a sample's shape). Half the change in each element's spin–orbit energy is Ag +0.000, Nb −0.198, V −0.033, S −0.032. That splits what two elements cause together equally between them, and would add up to the first part if second order were exact.", "Orbital moments are means over a site's atoms, projected on orthogonalised (Löwdin) atomic orbitals, in second variation, and positive where parallel to the atom's spin.", "The anisotropy field 2|K|/M would be 13.3 T, but no field, magnetic hardness or energy product is given as a value where μ₀M is under 0.2 T.", "The dipolar part is summed over the spin density of the run without spin–orbit coupling. It leaves out each atom's field on itself, taking an atom to be all the points that lie nearest to it.", "In its projected form, r²SCAN sees the spin density only along the direction that is being tested, so a tilt of the spins away from that direction has no exchange field.", "The finest k-mesh has 1,568 points. The directions' energies are summed on it by tetrahedra, which have no smearing but converge more slowly with the k-mesh. The density, the spin and orbital moments and the elements' shares have a Gaussian smearing of 0.1 eV. The PAW data and the cutoff, of 462 eV, are the defaults of the DFT code.", "The remaining notes are on the crystal's structure and ground state.", "The crystal's relaxation moved far from the starting structure.", "The magnetic order is undecided, since the lowest states are too close to rank with confidence.", "The Nb and V ions lie on a symmetry axis and, by a rough count from the net moment, may have their d level partly filled. Uniform strains that split it led to no clearly lower state, but no run started from a Jahn–Teller distortion that alternates from ion to ion. So r²SCAN+rVV10 could have missed a gap that needs such a distortion, or an order of the orbitals or charges."]}, "run_times": {"this_property": ["r²SCAN single point (13 atoms, 196 k-points, spin-polarised): 32 s on 4 vCPUs (Intel Xeon).", "NumPy and SciPy, dipolar sum over the spin density: 7 s on 4 vCPUs (Intel Xeon).", "r²SCAN single point with force-theorem magnetic anisotropy, continued from the converged state, 2 runs (13 atoms, 196 k-points, spin-polarised): 72 s and 4.0 min (1,568-point k-mesh for the non-self-consistent bands) on 4 vCPUs (Intel Xeon).", "Together these used 23 vCPU-minutes."]}}